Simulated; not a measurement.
{"material": "amorphous Al₄₇Si₃₃Sr₂₀ oxide", "family": "silicate glasses and oxynitrides", "design": {"base": "Al", "second": "Si", "second_percent": 33, "third": "Sr", "third_percent": 20, "fourth": null, "fourth_percent": 0, "nitrogen": 0}, "nominal_atomic_percent": {"Al": 18.32, "O": 61.01, "Si": 12.87, "Sr": 7.8}, "method": "One cell of this glass, which learned potentials quenched from the melt and DFT then relaxed. One cell's values scatter about the glass's. Springs kept the hot anions from pairing. So fast a quench leaves more disorder than a real glass has, and the composition may really crystallise or unmix. VASP then calculated the cells in r²SCAN+rVV10 at one k-point, without spin. A cell counts as relaxed if no force is over 0.15 eV/Å. A learned potential proposes how the ions follow a strain or a field, and directions in which it slides are pinned. That can leave one cell's modulus a fifth too high. The moduli are Voigt's averages, an upper bound. Neighbours are counted within 1.32 times the cation's usual distance to its three nearest anions, and their means are over the cations. The mean bond length averages each kind of bond's median. The formation energy is from the elements' crystals and molecules, whose runs had their own cutoff and k-meshes, with no correction. The electrons' responses are plain r²SCAN's. The spectrum is of independent electrons on a finer mesh, with the empty bands raised by HSE06's shift. Tauc's line is fitted where α is 30,000 to 200,000 per cm, and no gap is given where it ends well below the cells' lowest transitions. The index is at 633 nm, from ε∞ in a finite field, with that spectrum's dispersion.", "check_against_measurements": {"summary": "Against measurements on dense films and bulk glasses of oxides and oxynitrides, this method's mean error, and its root-mean-square error in a change, were: density 1% low and 5% (45 cases); Young's modulus 18% low and 21% (29 cases); index 1% high and 3% (34 cases); dielectric constant κ 3% low and 37% (76 cases); Tauc gap 13% low and 23% (31 cases, and 1 with no value). Over amorphous materials of all sorts, they were 1% high and 2% for 50 bond lengths, and 1% high and 13% for 53 coordination numbers. No formation energy or thermal conductivity was compared.", "properties": {"density": {"bar": "met", "least_change_taken_as_resolved": "12%"}, "Young's modulus": {"bar": "missed, with an error in a change of 21% (23% among films), against a bar of 11% and 64% for predicting no change", "least_change_taken_as_resolved": "26%"}, "refractive index": {"bar": "missed, with an error in a change of 4.1% among films, against a bar of 3.5% and 19% for predicting no change", "least_change_taken_as_resolved": "7%"}, "dielectric constant κ": {"bar": "missed, with an error in a change of 37% (45% among films), against a bar of 15% and 90% for predicting no change", "least_change_taken_as_resolved": "45%"}, "Tauc gap": {"bar": "missed, with an error in a change of 23%, against a bar of 9% and 39% for predicting no change", "least_change_taken_as_resolved": "26%"}, "mean bond length": {"bar": "missed, with an error in a change of 2.7% among films, against a bar of 2% and 22% for predicting no change", "least_change_taken_as_resolved": "4%"}, "mean coordination number": {"bar": "missed, with an error in a change of 13% (15% among films), against a bar of 10% and 69% for predicting no change", "least_change_taken_as_resolved": "17%"}}}, "atoms_in_the_cell": {"Al": 18, "O": 61, "Si": 13, "Sr": 8}, "density_g_per_cm3": 3.166, "youngs_modulus_gpa": 83.787, "mean_coordination": 4.718, "mean_bond_length_angstrom": 2.003, "formation_energy_ev_per_atom": -3.19, "static_dielectric_constant": 7.243, "refractive_index": 1.616, "tauc_gap_ev": 5.991, "bulk_modulus_gpa": 59.937, "shear_modulus_gpa": 33.065, "electronic_dielectric_constant": 2.572, "hse06_gap_between_levels_at_gamma_ev": 5.32, "failures": [], "structure_from_the_learned_potential": {"cubic_cell_side_angstrom": 11.008, "positions_angstrom": {"Al": [[8.178, 10.235, 7.139], [6.556, 9.06, 4.381], [7.077, 6.162, 5.98], [1.22, 7.466, 9.796], [6.372, 8.125, 0.364], [5.669, 9.047, 8.968], [7.171, 4.24, 1.228], [4.107, 2.44, 9.024], [9.948, 5.532, 10.74], [5.623, 0.332, 0.009], [8.253, 10.046, 10.119], [4.553, 7.871, 6.483], [8.575, 1.508, 0.774], [5.746, 6.084, 8.709], [0.383, 8.051, 3.287], [1.462, 6.036, 1.284], [2.41, 8.891, 1.253], [7.356, 1.009, 5.453]], "O": [[5.912, 6.862, 7.111], [2.073, 2.133, 5.689], [3.971, 9.057, 2.084], [5.828, 1.903, 5.497], [9.507, 2.518, 2.003], [5.588, 10.596, 3.792], [9.755, 10.446, 9.42], [0.876, 10.954, 7.847], [7.4, 0.397, 10.778], [2.415, 8.295, 10.68], [0.297, 6.621, 0.096], [10.865, 6.55, 4.188], [7.317, 7.363, 4.777], [10.91, 4.081, 10.433], [3.067, 5.548, 0.929], [0.552, 4.887, 2.25], [8.485, 5.273, 0.656], [5.515, 9.59, 10.67], [7.06, 4.93, 8.803], [5.399, 4.506, 1.344], [4.596, 9.229, 7.623], [3.839, 3.528, 10.32], [4.916, 8.337, 4.86], [1.003, 9.323, 4.308], [9.802, 9.561, 6.966], [5.091, 3.109, 7.657], [0.359, 8.496, 8.697], [1.501, 6.246, 8.566], [3.251, 3.107, 1.89], [6.23, 7.164, 1.737], [6.1, 7.447, 9.734], [10.044, 3.953, 4.202], [9.456, 6.211, 9.187], [6.487, 4.513, 5.759], [0.549, 0.905, 3.684], [7.701, 9.275, 2.987], [9.273, 3.747, 8.306], [5.161, 1.187, 9.603], [7.249, 10.201, 5.637], [1.568, 4.592, 4.7], [2.452, 4.366, 7.119], [8.115, 8.821, 0.422], [8.623, 5.886, 6.802], [3.075, 10.997, 3.684], [9.251, 10.966, 1.445], [2.872, 1.517, 8.212], [9.374, 2.023, 10.253], [4.086, 3.779, 5.161], [8.241, 1.007, 7.011], [10.022, 8.474, 2.286], [1.377, 1.023, 10.391], [8.392, 1.898, 4.355], [1.748, 7.483, 2.295], [7.633, 4.12, 3.003], [0.33, 2.345, 8.356], [1.447, 10.215, 1.844], [4.089, 5.711, 8.745], [4.765, 0.504, 1.54], [3.09, 6.892, 6.57], [7.1, 2.553, 0.825], [7.33, 9.655, 8.589]], "Si": [[5.402, 3.393, 6.103], [2.506, 3.642, 5.67], [8.871, 3.095, 3.351], [1.44, 10.642, 3.416], [10.728, 9.888, 8.298], [2.833, 5.811, 7.775], [1.429, 1.188, 8.846], [3.868, 4.12, 0.8], [8.818, 9.504, 1.877], [4.375, 10.476, 2.754], [0.268, 4.981, 3.825], [10.3, 3.016, 9.409], [8.572, 5.231, 8.285]], "Sr": [[8.338, 6.656, 2.787], [3.719, 0.247, 6.185], [5.31, 2.47, 2.938], [0.976, 2.095, 1.436], [10.718, 1.569, 5.835], [10.839, 7.093, 6.782], [7.236, 2.281, 8.975], [4.343, 6.72, 2.972]]}}, "structure_relaxed_by_dft": {"cubic_cell_side_angstrom": 10.986, "positions_angstrom": {"Al": [[8.163, 10.202, 7.121], [6.532, 9.04, 4.373], [7.059, 6.149, 5.957], [1.236, 7.452, 9.776], [6.357, 8.098, 0.369], [5.654, 9.034, 8.958], [7.15, 4.236, 1.214], [4.106, 2.433, 9.004], [9.928, 5.539, 10.72], [5.626, 0.335, 0.012], [8.246, 10.015, 10.1], [4.53, 7.85, 6.473], [8.569, 1.507, 0.76], [5.733, 6.069, 8.697], [0.385, 8.041, 3.297], [1.454, 6.034, 1.281], [2.413, 8.875, 1.256], [7.329, 0.989, 5.43]], "O": [[5.893, 6.84, 7.093], [2.066, 2.113, 5.672], [3.965, 9.038, 2.098], [5.806, 1.889, 5.495], [9.491, 2.525, 1.987], [5.58, 10.591, 3.799], [9.765, 10.392, 9.427], [0.863, 10.95, 7.803], [7.399, 0.395, 10.745], [2.439, 8.262, 10.667], [0.292, 6.632, 0.099], [10.837, 6.541, 4.188], [7.277, 7.348, 4.75], [10.897, 4.09, 10.413], [3.052, 5.538, 0.926], [0.541, 4.887, 2.245], [8.463, 5.27, 0.647], [5.514, 9.571, 10.662], [7.049, 4.92, 8.785], [5.384, 4.489, 1.329], [4.576, 9.205, 7.616], [3.802, 3.512, 10.298], [4.888, 8.333, 4.854], [1.012, 9.315, 4.312], [9.78, 9.516, 6.961], [5.082, 3.12, 7.649], [0.429, 8.488, 8.651], [1.483, 6.207, 8.568], [3.237, 3.099, 1.9], [6.215, 7.135, 1.743], [6.093, 7.433, 9.715], [10.014, 3.941, 4.2], [9.442, 6.216, 9.163], [6.478, 4.5, 5.737], [0.526, 0.916, 3.676], [7.666, 9.261, 2.975], [9.268, 3.749, 8.278], [5.168, 1.189, 9.582], [7.234, 10.163, 5.628], [1.555, 4.583, 4.702], [2.446, 4.339, 7.114], [8.099, 8.798, 0.429], [8.606, 5.879, 6.774], [3.067, 0.011, 3.676], [9.235, 10.955, 1.449], [2.883, 1.503, 8.188], [9.371, 2.014, 10.216], [4.075, 3.777, 5.148], [8.23, 0.997, 6.984], [10.003, 8.464, 2.302], [1.37, 1.014, 10.358], [8.359, 1.887, 4.334], [1.742, 7.473, 2.298], [7.609, 4.117, 2.991], [0.35, 2.363, 8.325], [1.448, 10.201, 1.839], [4.077, 5.701, 8.744], [4.765, 0.508, 1.537], [3.068, 6.871, 6.566], [7.089, 2.545, 0.819], [7.316, 9.637, 8.575]], "Si": [[5.391, 3.384, 6.091], [2.497, 3.626, 5.66], [8.843, 3.088, 3.338], [1.433, 10.637, 3.41], [10.722, 9.862, 8.277], [2.817, 5.784, 7.774], [1.432, 1.19, 8.811], [3.849, 4.109, 0.799], [8.798, 9.492, 1.88], [4.368, 10.464, 2.756], [0.259, 4.972, 3.823], [10.294, 3.022, 9.384], [8.558, 5.231, 8.261]], "Sr": [[8.325, 6.643, 2.779], [3.697, 0.223, 6.172], [5.295, 2.465, 2.943], [0.971, 2.082, 1.429], [10.679, 1.589, 5.822], [10.83, 7.063, 6.772], [7.237, 2.274, 8.942], [4.335, 6.694, 2.986]]}}, "run_times": ["melt and quench on the learned potential PET-MAD-S 1.6 (with VASP's single points, to correct its pressure), 6 runs (97 to 100 atoms): 6,417 to 7,114 s each on 4 vCPUs (AMD EPYC).", "r²SCAN+rVV10 relaxation in VASP, 6 runs (97 to 100 atoms): 245 to 1,339 s each on 16 vCPUs (AMD EPYC, Intel Xeon).", "r²SCAN response to a field in VASP, 4 runs (97 to 100 atoms): 1,261 to 1,835 s each on 16 vCPUs (AMD EPYC).", "r²SCAN+rVV10 force constants in VASP, 4 runs (97 to 100 atoms): 495 to 776 s each on 16 vCPUs (AMD EPYC, Intel Xeon).", "r²SCAN+rVV10 elastic constants in VASP, 6 runs (97 to 100 atoms): 726 to 1,930 s each on 16 vCPUs (AMD EPYC, Intel Xeon).", "HSE06 levels in VASP, 4 runs (97 to 100 atoms): 166 to 195 s each on 16 vCPUs (AMD EPYC).", "r²SCAN optical spectrum in VASP, 4 runs (97 to 100 atoms): 583 to 700 s each on 16 vCPUs (AMD EPYC).", "r²SCAN response to a field in VASP (again, by damped steps, as the Born charges had missed their sum rule) (97 atoms): 1,118 s on 16 vCPUs (Intel Xeon)."]}